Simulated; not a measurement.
{"material": "amorphous Sb₃₄In₁₁Te₅₅", "nominal_atomic_percent": {"In": 11.0, "Sb": 34.0, "Te": 55.0}, "how_its_cells_were_made": "A learned potential (a NEP) cooled 6 melts of about 100 atoms (starting temperature 1200 K) at 0.7 to 6.3 K/ps, under 0.3 GPa, and another, PET-MAD, annealed them. VASP, in r²SCAN+rVV10 without spin, then relaxed each glass's atoms and volume at 0 K. The melts were cooled under a load, which was chosen to bring six trial glasses near their measured densities. So fast a quench leaves more disorder than a real glass has, and the composition may really crystallise or unmix.", "cell": "Number 4 of 6. One cell's values scatter about the glass's.", "atoms_in_the_cell": {"In": 11, "Sb": 35, "Te": 56}, "structure": {"method": "A learned potential's quench, last relaxed in r²SCAN+rVV10 by our DFT code.", "cubic_cell_side_angstrom": 15.325, "positions_angstrom": {"In": [[14.01, 2.99, 0.43], [12.9, 13.44, 10.86], [0.96, 10.92, 1.09], [3.24, 6.96, 12.2], [6.18, 3.87, 14.3], [9.2, 2.44, 1.58], [11.34, 10.81, 0.66], [9.95, 3.09, 7.45], [7.3, 5.15, 3.19], [13.84, 12.46, 6.59], [1.74, 10.71, 11.54]], "Sb": [[12.97, 0.16, 3.02], [10.88, 10.06, 10.42], [4.44, 12.15, 8.45], [0.83, 7.1, 8.76], [12.71, 9.4, 12.52], [4.96, 6.88, 5.76], [4.7, 14.82, 3.61], [4.57, 10.35, 2.32], [10.89, 8.9, 4.12], [11.68, 14.94, 14.47], [8.42, 7.36, 8.78], [15.12, 4.16, 11.98], [10.34, 13.33, 4.62], [8.8, 1.11, 12.67], [12.16, 6.39, 8.52], [11.07, 9.34, 7.02], [5.05, 8.59, 10.73], [5.44, 2.42, 10.69], [2.76, 0.4, 6.17], [13.91, 2.78, 9.65], [13.81, 9.2, 3.97], [13.42, 6.44, 14.74], [11.85, 3.49, 2.22], [9.57, 11.11, 2.92], [12.76, 3.51, 5.0], [1.75, 9.36, 4.79], [2.22, 15.15, 2.08], [6.33, 8.36, 14.55], [2.06, 3.76, 3.67], [10.11, 12.89, 10.77], [5.53, 2.16, 2.76], [5.81, 12.81, 14.61], [7.83, 14.9, 7.98], [0.85, 14.31, 9.44], [11.83, 6.3, 1.87]], "Te": [[7.2, 11.69, 9.28], [4.13, 2.94, 5.47], [2.87, 9.33, 9.11], [0.82, 1.47, 12.49], [11.39, 1.2, 5.97], [10.39, 0.89, 10.37], [2.29, 5.11, 10.23], [7.7, 9.76, 7.36], [6.35, 13.04, 2.06], [2.88, 2.63, 1.2], [0.58, 1.19, 4.32], [9.3, 13.4, 13.42], [14.53, 11.19, 10.42], [10.68, 5.26, 5.78], [14.4, 0.23, 0.54], [7.66, 3.81, 11.85], [10.38, 14.91, 1.79], [10.47, 8.68, 14.34], [13.58, 14.73, 8.27], [1.17, 12.72, 14.18], [6.85, 1.32, 0.21], [4.99, 15.01, 8.22], [4.43, 6.19, 14.71], [3.77, 2.83, 12.96], [2.13, 12.3, 3.24], [0.48, 5.09, 0.26], [2.26, 8.46, 2.09], [12.96, 12.43, 14.24], [8.82, 8.41, 11.36], [1.77, 1.58, 8.59], [1.24, 8.58, 13.29], [6.52, 15.25, 11.56], [13.57, 7.01, 11.02], [13.6, 12.81, 3.72], [3.6, 12.8, 11.08], [7.6, 13.87, 5.34], [4.25, 10.39, 14.51], [13.96, 9.59, 7.06], [5.86, 6.3, 9.35], [1.72, 6.7, 5.94], [1.51, 12.88, 7.1], [10.88, 12.17, 7.18], [14.38, 4.84, 7.65], [13.38, 0.7, 12.01], [7.29, 2.43, 7.82], [8.09, 2.57, 4.19], [11.18, 3.95, 9.88], [14.04, 6.39, 3.68], [13.88, 9.43, 1.0], [12.48, 3.94, 13.54], [8.37, 5.19, 0.57], [7.82, 6.94, 5.28], [4.61, 9.74, 5.23], [3.4, 14.36, 14.62], [6.94, 8.69, 1.88], [4.49, 5.87, 3.16]]}}, "density": {"method": "The volume that VASP's r²SCAN+rVV10 gave after the learned potential's quench.", "known_error": "It was about 4% under the measured density in 32 chalcogenide glasses and films.", "g_per_cm3": 5.85}, "thermal_conductivity": {"method": "Calculated by the harmonic theory of Allen and Feldman, in r²SCAN+rVV10 without spin, by our plane-wave PAW DFT code. That relaxed the cell's atoms again at its volume, to 0.003 eV/Å, and found its force constants by perturbation theory, at 300 eV and Γ. They were interpolated to 4×4×4 wavevectors, with the long-ranged forces of the Born charges. A mode's diffusivity sums its couplings to the others by the heat flux, and we gave that sum's delta function a Gaussian's standard deviation of 0.28 meV, which is four spacings of the lower half of the modes. The modes have Bose–Einstein statistics, and the structure is frozen at every temperature. Anharmonicity, the long free paths of sound waves, any electrons' heat and a film's interfaces are left out.", "known_error": "It usually reads low, and it failed its check on changes. For about 35 chalcogenide glasses and films at room temperature, it gave a median of about 0.75 of the measured value, and 0.6 to 1.15 for eight in ten. Most bulk selenides read about 0.7, as did Ge₂Sb₂Te₅, the best-measured film, while one laboratory's films and two Te-rich glasses mostly read high. It followed the changes among bulk Ge–Ga–Se glasses, but among like tellurides it did worse than assuming none. Other temperatures are unchecked, and many such glasses soften or crystallise below 600 K.", "at_300_k_w_per_m_k": 0.151, "along_x_y_and_z_at_300_k_w_per_m_k": [0.152, 0.153, 0.148], "by_temperature_w_per_m_k": {"100 K": 0.141, "150 K": 0.147, "200 K": 0.149, "250 K": 0.15, "300 K": 0.151, "400 K": 0.152, "500 K": 0.152, "600 K": 0.152}}, "dielectric_response": {"method": "Perturbation theory in r²SCAN+rVV10 by our DFT code, on one shifted k-point, with the ions' part from the harmonic modes at Γ. One soft mode can dominate that part in a cell.", "known_error": "These weren't checked against measurements, and defect levels in a quenched cell's gap can inflate them. In 99 chalcogenide cells the electronic constant was a median 6% above that of a method in VASP, and the static one 9%. In this cell, the program warned that the k-points may be too few for this response.", "electronic_dielectric_constant": 18.8, "static_dielectric_constant": 39.7, "mean_born_charges_e": {"In": 3.07, "Sb": 2.54, "Te": -2.19}}, "notes_on_the_results": {"remarks": ["5 of the 6 melts showed Bragg peaks at first, and ended amorphous only when cooled again, faster."]}, "run_times": ["r²SCAN+rVV10 relaxation, perturbation theory with a field and Allen–Feldman sums in our DFT code (102 atoms): 3,441 s on 16 vCPUs (AMD EPYC)."]}